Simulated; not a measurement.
{"formula": "C12H16ClN5O2S", "space_group": "P-1", "property": "electric field gradients and quadrupole couplings", "method": {"name": "r²SCAN+rVV10", "program": "dft", "known_error": "In our tests on 74 crystals, 83 quadrupole couplings of various elements lay typically 10% from the measured ones, and within 25% four times in five, though small ones can be far off."}, "notes": ["The gradients are for atoms at rest. Vzz is the tensor's principal value of largest size. A coupling is the size of eQVzz/h, for the isotope's tabulated quadrupole moment Q (Stone, IAEA, INDC(NDS)-0833, 2021). A site's number counts its element's sites in the structure's order.", "Our tests had no ²H, and no ¹⁴N in a molecule. Where water or a CH₃, NH₃ or NH₄ group turns, a measured coupling is an average, and can be far smaller.", "The remaining notes are on the crystal's structure and ground state.", "In a crystal of molecules, the gap in r²SCAN+rVV10 was typically 35 to 45% narrower than by G₀W₀ in our tests."], "caution": "Some of these results are doubtful; see the notes after them.", "structure": {"cell": {"a": 7.385, "b": 7.535, "c": 13.652, "alpha": 86.04, "beta": 74.1, "gamma": 83.92}, "sites": [["C", "2i", 0.0175, 0.4705, 0.3243], ["C", "2i", 0.0488, 0.7544, 0.9804], ["C", "2i", 0.1946, 0.5515, 0.3154], ["C", "2i", 0.2503, 0.127, 0.4209], ["C", "2i", 0.2648, 0.1598, 0.5165], ["C", "2i", 0.3905, 0.8318, 0.9916], ["C", "2i", 0.399, 0.1602, 0.3345], ["C", "2i", 0.4287, 0.2245, 0.528], ["C", "2i", 0.423, 0.7427, 0.5588], ["C", "2i", 0.4378, 0.7735, 0.6546], ["C", "2i", 0.4471, 0.2535, 0.6274], ["C", "2i", 0.4612, 0.6616, 0.2442], ["H", "2i", 0.0012, 0.8021, 0.0578], ["H", "2i", 0.0415, 0.3433, 0.0311], ["H", "2i", 0.0458, 0.3323, 0.3006], ["H", "2i", 0.0591, 0.4562, 0.726], ["H", "2i", 0.0508, 0.8638, 0.9234], ["H", "2i", 0.068, 0.5256, 0.5969], ["H", "2i", 0.1248, 0.0751, 0.4115], ["H", "2i", 0.1487, 0.1332, 0.5826], ["H", "2i", 0.2051, 0.1533, 0.7319], ["H", "2i", 0.2741, 0.0787, 0.2409], ["H", "2i", 0.305, 0.5556, 0.151], ["H", "2i", 0.295, 0.6961, 0.5499], ["H", "2i", 0.3108, 0.8759, 0.0671], ["H", "2i", 0.3223, 0.7521, 0.7218], ["H", "2i", 0.3875, 0.9381, 0.9335], ["H", "2i", 0.4638, 0.2166, 0.0114], ["O", "2i", 0.2745, 0.5095, 0.048], ["O", "2i", 0.3928, 0.1302, 0.2399], ["N", "2i", 0.2438, 0.6041, 0.3941], ["N", "2i", 0.3225, 0.5806, 0.2234], ["N", "2i", 0.3267, 0.2192, 0.7185], ["N", "2i", 0.378, 0.2712, 0.8007], ["N", "2i", 0.4126, 0.6725, 0.3478], ["S", "2i", 0.2838, 0.6487, 0.9605], ["Cl", "2i", 0.0365, 0.9725, 0.236]], "relaxed_in": "r²SCAN+rVV10", "starting_structure": "a measured one, of the deuterated compound, from the Crystallography Open Database"}, "values": {"sites": {"C1": {"Vzz_1e21_V_per_m2": 1.35, "asymmetry": 0.26}, "C2": {"Vzz_1e21_V_per_m2": 2.35, "asymmetry": 0.1}, "C3": {"Vzz_1e21_V_per_m2": -2.77, "asymmetry": 0.49}, "C4": {"Vzz_1e21_V_per_m2": 1.97, "asymmetry": 0.31}, "C5": {"Vzz_1e21_V_per_m2": 3.23, "asymmetry": 0.2}, "C6": {"Vzz_1e21_V_per_m2": 2.34, "asymmetry": 0.13}, "C7": {"Vzz_1e21_V_per_m2": -3.66, "asymmetry": 0.29}, "C8": {"Vzz_1e21_V_per_m2": -1.62, "asymmetry": 0.2}, "C9": {"Vzz_1e21_V_per_m2": 3.16, "asymmetry": 0.2}, "C10": {"Vzz_1e21_V_per_m2": 2.07, "asymmetry": 0.27}, "C11": {"Vzz_1e21_V_per_m2": -1.81, "asymmetry": 0.73}, "C12": {"Vzz_1e21_V_per_m2": 1.16, "asymmetry": 0.88}, "H1": {"Vzz_1e21_V_per_m2": 2.73, "asymmetry": 0.03, "isotope": "2H", "quadrupole_coupling_size_MHz": 0.189, "highest_NQR_line_MHz": 0.143}, "H2": {"Vzz_1e21_V_per_m2": 2.67, "asymmetry": 0.03, "isotope": "2H", "quadrupole_coupling_size_MHz": 0.185, "highest_NQR_line_MHz": 0.14}, "H3": {"Vzz_1e21_V_per_m2": 2.7, "asymmetry": 0.04, "isotope": "2H", "quadrupole_coupling_size_MHz": 0.187, "highest_NQR_line_MHz": 0.142}, "H4": {"Vzz_1e21_V_per_m2": 2.79, "asymmetry": 0.04, "isotope": "2H", "quadrupole_coupling_size_MHz": 0.193, "highest_NQR_line_MHz": 0.146}, "H5": {"Vzz_1e21_V_per_m2": 2.67, "asymmetry": 0.04, "isotope": "2H", "quadrupole_coupling_size_MHz": 0.185, "highest_NQR_line_MHz": 0.141}, "H6": {"Vzz_1e21_V_per_m2": 2.74, "asymmetry": 0.05, "isotope": "2H", "quadrupole_coupling_size_MHz": 0.189, "highest_NQR_line_MHz": 0.144}, "H7": {"Vzz_1e21_V_per_m2": 2.83, "asymmetry": 0.08, "isotope": "2H", "quadrupole_coupling_size_MHz": 0.195, "highest_NQR_line_MHz": 0.15}, "H8": {"Vzz_1e21_V_per_m2": 2.7, "asymmetry": 0.09, "isotope": "2H", "quadrupole_coupling_size_MHz": 0.187, "highest_NQR_line_MHz": 0.144}, "H9": {"Vzz_1e21_V_per_m2": 2.51, "asymmetry": 0.21, "isotope": "2H", "quadrupole_coupling_size_MHz": 0.174, "highest_NQR_line_MHz": 0.139}, "H10": {"Vzz_1e21_V_per_m2": 3.05, "asymmetry": 0.14, "isotope": "2H", "quadrupole_coupling_size_MHz": 0.211, "highest_NQR_line_MHz": 0.166}, "H11": {"Vzz_1e21_V_per_m2": 1.82, "asymmetry": 0.24, "isotope": "2H", "quadrupole_coupling_size_MHz": 0.126, "highest_NQR_line_MHz": 0.102}, "H12": {"Vzz_1e21_V_per_m2": 2.85, "asymmetry": 0.07, "isotope": "2H", "quadrupole_coupling_size_MHz": 0.197, "highest_NQR_line_MHz": 0.151}, "H13": {"Vzz_1e21_V_per_m2": 2.65, "asymmetry": 0.03, "isotope": "2H", "quadrupole_coupling_size_MHz": 0.183, "highest_NQR_line_MHz": 0.139}, "H14": {"Vzz_1e21_V_per_m2": 2.87, "asymmetry": 0.08, "isotope": "2H", "quadrupole_coupling_size_MHz": 0.199, "highest_NQR_line_MHz": 0.153}, "H15": {"Vzz_1e21_V_per_m2": 2.75, "asymmetry": 0.05, "isotope": "2H", "quadrupole_coupling_size_MHz": 0.19, "highest_NQR_line_MHz": 0.145}, "H16": {"Vzz_1e21_V_per_m2": 2.72, "asymmetry": 0.03, "isotope": "2H", "quadrupole_coupling_size_MHz": 0.188, "highest_NQR_line_MHz": 0.143}, "O1": {"Vzz_1e21_V_per_m2": 16.9, "asymmetry": 0.2, "isotope": "17O", "quadrupole_coupling_size_MHz": 10.4, "highest_NQR_line_MHz": 3.11}, "O2": {"Vzz_1e21_V_per_m2": 14.4, "asymmetry": 0.54, "isotope": "17O", "quadrupole_coupling_size_MHz": 8.91, "highest_NQR_line_MHz": 2.54}, "N1": {"Vzz_1e21_V_per_m2": 10.1, "asymmetry": 0.55, "isotope": "14N", "quadrupole_coupling_size_MHz": 4.98, "highest_NQR_line_MHz": 4.42}, "N2": {"Vzz_1e21_V_per_m2": -5.61, "asymmetry": 0.88, "isotope": "14N", "quadrupole_coupling_size_MHz": 2.77, "highest_NQR_line_MHz": 2.69}, "N3": {"Vzz_1e21_V_per_m2": 6.53, "asymmetry": 0.91, "isotope": "14N", "quadrupole_coupling_size_MHz": 3.23, "highest_NQR_line_MHz": 3.16}, "N4": {"Vzz_1e21_V_per_m2": 9.16, "asymmetry": 0.56, "isotope": "14N", "quadrupole_coupling_size_MHz": 4.53, "highest_NQR_line_MHz": 4.04}, "N5": {"Vzz_1e21_V_per_m2": -6.11, "asymmetry": 0.59, "isotope": "14N", "quadrupole_coupling_size_MHz": 3.02, "highest_NQR_line_MHz": 2.71}, "S": {"Vzz_1e21_V_per_m2": -20.4, "asymmetry": 0.41, "isotope": "33S", "quadrupole_coupling_size_MHz": 34.3, "highest_NQR_line_MHz": 17.6}, "Cl": {"Vzz_1e21_V_per_m2": 5.46, "asymmetry": 0.09, "Vzz_axis": "towards a neighbouring H", "isotope": "35Cl", "quadrupole_coupling_size_MHz": 10.8, "highest_NQR_line_MHz": 5.4}}}, "ground_state": {"method": "r²SCAN+rVV10", "program": "dft", "energy_above_hull_meV_per_atom": 244, "magnetic_order": "none"}, "notes_on_the_results": {"notes": ["By Löwdin's projections, Cl's p orbital along the axis of Vzz holds 1.80 electrons, and the two across it 1.94 each on average. These counts move charge from anions to cations, so they compare only between sites with like neighbours, and to about 0.03 electron. In our tests an imbalance of under 0.2 electron followed the gradient poorly.", "Where the asymmetry is near 1, Vzz's sign and axis say little."]}, "run_times": {"this_property": ["r²SCAN+rVV10 single point with electric field gradients (74 atoms, 60 k-points): 24 s on 16 vCPUs (AMD EPYC).", "r²SCAN+rVV10 single point (74 atoms, 60 k-points): 38 s on 16 vCPUs (AMD EPYC).", "Together these used 17 vCPU-minutes."]}}